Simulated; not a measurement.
{"formula": "Cu3Zn2Al8", "space_group": "Cmmm", "property": "electric field gradients and quadrupole couplings", "method": {"name": "r²SCAN", "program": "dft", "known_error": "In our tests on 74 crystals, 83 quadrupole couplings of various elements lay typically 10% from the measured ones, and within 25% four times in five, though small ones can be far off."}, "notes": ["The gradients are for atoms at rest. Vzz is the tensor's principal value of largest size. A coupling is the size of eQVzz/h, for the isotope's tabulated quadrupole moment Q (Stone, IAEA, INDC(NDS)-0833, 2021). A site's number counts its element's sites in the structure's order."], "caution": "Some of these results are doubtful; see the notes after them.", "structure": {"cell": {"a": 8.24, "b": 11.956, "c": 4.118}, "sites": [["Cu", "2a", 0, 0, 0], ["Cu", "4h", 0.2469, 0, 0.5], ["Zn", "4i", 0, 0.254, 0], ["Al", "4j", 0, 0.1293, 0.5], ["Al", "4j", 0, 0.3823, 0.5], ["Al", "8p", 0.2457, 0.3767, 0]], "relaxed_in": "r²SCAN", "starting_structure": "a calculated one from the Alexandria database"}, "values": {"sites": {"Cu1": {"Vzz_1e21_V_per_m2": 1.6, "asymmetry": 0.03, "Vzz_axis": "along b", "isotope": "63Cu", "quadrupole_coupling_size_MHz": 8.49, "highest_NQR_line_MHz": 4.25}, "Cu2": {"Vzz_1e21_V_per_m2": -1.56, "asymmetry": 0.09, "Vzz_axis": "along b", "isotope": "63Cu", "quadrupole_coupling_size_MHz": 8.31, "highest_NQR_line_MHz": 4.16}, "Zn": {"Vzz_1e21_V_per_m2": 1.45, "asymmetry": 0.18, "isotope": "67Zn", "quadrupole_coupling_size_MHz": 4.27, "highest_NQR_line_MHz": 1.27}, "Al1": {"Vzz_1e21_V_per_m2": -0.47, "asymmetry": 0.75, "isotope": "27Al", "quadrupole_coupling_size_MHz": 1.65, "highest_NQR_line_MHz": 0.454}, "Al2": {"Vzz_1e21_V_per_m2": -0.56, "asymmetry": 0.51, "isotope": "27Al", "quadrupole_coupling_size_MHz": 1.97, "highest_NQR_line_MHz": 0.564}, "Al3": {"Vzz_1e21_V_per_m2": 0.86, "asymmetry": 0.75, "isotope": "27Al", "quadrupole_coupling_size_MHz": 3.03, "highest_NQR_line_MHz": 0.836}}}, "ground_state": {"method": "r²SCAN", "program": "dft", "energy_above_hull_meV_per_atom": 82, "magnetic_order": "none"}, "notes_on_the_results": {"notes": ["At Cu1, a coarser mesh of k-points changes the gradient by 7%.", "At Cu2, a coarser mesh of k-points changes the gradient by 13%.", "By Löwdin's projections, Cu1's d orbitals hold 9.72 electrons, and dxy + dx²−y² − (dxz + dyz)/2 − dz² is 0.00, with z along the axis of Vzz; Cu2's d orbitals hold 9.68 electrons, and dxy + dx²−y² − (dxz + dyz)/2 − dz² is 0.00, with z along the axis of Vzz. These counts move charge from anions to cations, so they compare only between sites with like neighbours, and to about 0.03 electron. A positive imbalance makes Vzz more positive, but uneven p orbitals, which aren't counted, often outweigh it.", "At Zn, Al1, Al2 and Al3, a coarser mesh of k-points may change the gradient by up to a quarter, or by 0.04 × 10²¹ V/m² where it is small."]}, "run_times": {"this_property": ["r²SCAN single point with electric field gradients, 2 runs (13 atoms): 8 s (432 k-points) and 13 s (960 k-points) on 16 vCPUs (AMD EPYC).", "r²SCAN single point (13 atoms, 432 k-points): 13 s on 16 vCPUs (AMD EPYC).", "Together these used 9.1 vCPU-minutes."]}}